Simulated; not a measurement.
{"formula": "GaS", "space_group": "P6_3/mmc", "property": "relaxed structure and ground state", "method": {"name": "AM05", "program": "VASP 6.6.1", "in_general": "The crystal is relaxed with density functional theory in VASP, a plane-wave PAW code, using AM05, a GGA functional, with spin. DFT starts from a learned potential's guess (PET-MAD or PET-OMat) where that lies near the starting structure, and from the starting structure too where the guess goes far. A few collinear magnetic orders are tried wherever a moment survives, and the relaxation keeps the starting symmetry unless such an order lowers it. All this is at 0 K, for perfectly ordered crystals, without zero-point energy, spin–orbit coupling, a Hubbard U or long-range dispersion forces. VASP gives the energies, forces and stresses, and our own optimiser moves the atoms and the cell, with the stress corrected for the finite cutoff."}, "caution": "Some of these results are doubtful; see the notes after them.", "structure": {"cell": {"a": 3.579, "c": 21.761}, "sites": [["Ga", "4f", "1/3", "2/3", 0.1939], ["S", "4f", "1/3", "2/3", 0.6442]], "relaxed_in": "AM05", "starting_structure": "a measured one from the Crystallography Open Database", "before_relaxation": {"space_group": "P6_3/mmc", "cell": {"a": 3.585, "c": 15.5}, "sites": [["Ga", "4f", "1/3", "2/3", 0.17], ["S", "4f", "1/3", "2/3", 0.6]]}}, "values": {"volume_Å3_per_atom": 30.17, "density_g_per_cm3": 2.8, "band_gap_eV": 2.48, "least_direct_gap_eV": 2.69, "magnetic_order": "none"}, "measured": ["Measured at an unlisted temperature: a = 3.585 Å and c = 15.500 Å (Wyckoff, Crystal Structures, volume 1, 1963; COD 9008966). The relaxed volume is 39.9% larger. In the measured cell, the relaxed fractional coordinates put every atom within 0.69 Å of its measured place."], "notes_on_the_results": {"notes": ["Relaxed GaS: space group P6_3/mmc, 8 atoms in the primitive cell, 30.17 Å³ per atom, 2.80 g/cm³", "Neighbours: Ga has 3 S at 2.33 Å and 1 Ga at 2.44 Å [GaS₃, with angles of 100°]. S has 3 Ga at 2.33 Å.", "The strongest bonds, judged by their lengths, form layers, and the shortest contact between those is S–S at 6.61 Å.", "DFT ends in this structure from a learned potential's guess, which lay near the starting structure.", "Elemental S couldn't be calculated in AM05, so there is no formation energy.", "Magnetism: no moments survive from a start with parallel spins.", "Band gap (AM05): 2.48 eV, indirect, from a point near k = (0.08, 0.08, 0) to M. The least direct gap is 2.69 eV, at Γ. Here k is in the reciprocal axes of the conventional cell."], "on_the_method": {"caveats": ["Its layers, chains or molecules are all but unbound in this functional, so its volume probably depends on where the relaxation stopped."]}}, "run_times": {"this_calculation": ["VASP, AM05 single point (8 atoms, 50 k-points, spin-polarised, light settings): 33 s on 16 vCPUs (AMD EPYC).", "The learned potential PET-OMat, finite-difference Hessian to precondition DFT's relaxation, 3 runs (8 atoms): 9 to 11 s each on 4 vCPUs, summing to 30 s.", "VASP, AM05 relaxation, 3 runs (8 atoms): from 99 s (25 k-points, 6 steps) to 6.5 min (50 k-points, 17 steps) on 16 vCPUs (AMD EPYC), summing to 13 min.", "VASP, AM05 single point with band energies (8 atoms, 98 k-points, bands at 56 k-points): 69 s on 16 vCPUs (AMD EPYC).", "Together these used 4.1 vCPU-hours."]}}